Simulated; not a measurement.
{"formula": "LaTaN3", "space_group": "Cm", "property": "large polarons", "method": {"name": "r²SCAN, by Fröhlich's model and Feynman's solution of it, from the band masses, the Born charges and the vibrations at Γ", "program": "dft", "known_error": "In our tests on six simple semiconductors and halides, the electrons' coupling lay within 20% of the value that follows from measurements in five (listed by Devreese, arXiv:cond-mat/0004497) and was half of it in CuCl (whose measured phonon we took from memory), and holes, edges of d or f bands and compounds of Pb, Bi or Po weren't tested."}, "notes": ["Spin–orbit coupling is left out. Where an edge is made of the levels of Ta, other than s levels, it can change that carrier's mass severalfold, and the other values change with the mass.", "Masses are in electron masses, at the polar phonons' energy from each band edge, and α is the Fröhlich coupling. The model leaves out short-range forces, which can trap a carrier whatever its α.", "Here k is in the reciprocal vectors of the cell that is given.", "The remaining notes are on the crystal's structure and ground state.", "The gap in r²SCAN is typically 20 to 30% too narrow, by our tests."], "structure": {"cell": {"a": 12.033, "b": 4.097, "c": 6.015, "beta": 113.26}, "sites": [["La", "2a", 0, 0, 0], ["La", "2a", 0.216, 0, 0.6355], ["Ta", "2a", 0.4575, 0, 0.4362], ["Ta", "2a", 0.749, 0, 0.1481], ["N", "2a", 0.2565, 0, 0.2246], ["N", "2a", 0.4321, 0, 0.7579], ["N", "2a", 0.5611, 0, 0.8002], ["N", "2a", 0.5904, 0, 0.3187], ["N", "2a", 0.7835, 0, 0.8726], ["N", "2a", 0.9282, 0, 0.3757]], "relaxed_in": "r²SCAN", "starting_structure": "a calculated one from the Alexandria database"}, "values": {"electron_frohlich_coupling": 1.11, "electron_polaron_binding_meV": 77, "electron_polaron_mass_m_e": 1.1, "hole_frohlich_coupling": null, "hole_polaron_binding_meV": null, "hole_polaron_mass_m_e": null, "mean_longitudinal_polar_phonon_meV": 68}, "ground_state": {"method": "r²SCAN", "program": "dft", "energy_above_hull_meV_per_atom": 62, "magnetic_order": "none"}, "notes_on_the_results": {"notes": ["ε∞ is 8.93 and ε₀ is 34.6, and 1/ε∞ − 1/ε₀, as a mean over directions, is 0.0829. The longitudinal polar modes that screen most lie between 47 and 86 meV.", "Electrons, at Γ: the conductivity mass is 0.92, and α uses ⟨√m⟩² = 0.86. Summed over the polar modes, α is 1.11, and with a mean phonon of 68 meV the length √(ħ/2mω) is 8.1 Å. The polaron is bound by 76.7 meV, and its mass is 1.1. Another valley at a point near k = (1, 0.24, −0.5), 0.13 eV further from the gap, is left out.", "Holes, at the zone-boundary point k = (0, 0, 0.5): the conductivity mass is 1.4, and α uses ⟨√m⟩² = 1.3. Summed over the polar modes, α is 1.36, and with a mean phonon of 68 meV the length √(ħ/2mω) is 6.6 Å. The polaron is bound by 94.6 meV, and its mass is 1.8. None of these numbers for the holes counts as a value, since in r²SCAN another valley at a point near k = (0.03, 0.45, 0), or a flat stretch of the band, lies within 0.05 eV of their edge, and the model leaves that out.", "Each band within 0.12 eV of an edge is calculated out to 0.4 Å⁻¹ from it, and interpolated smoothly between the calculated directions. The conductivity mass is from the carriers' mean squared speed in those bands, by Boltzmann's weights. Their kT is set to two fifths of the phonons' energy, so that a parabolic band's current would be carried at that energy.", "For the coupling and the range of masses, a band is taken as a parabola in each direction, which understates α and the polaron's mass where it flattens further out. Where it doesn't reach the phonons' energy, the parabola is fitted where it comes nearest to that, and is rough. In the coupling, a split-off band counts by its Boltzmann factor at 300 K, or is left out if it's over 0.04 eV away and flat in some direction. A polaron's mass is the conductivity mass times the factor that Feynman's whole solution gives for the ellipsoid that best fits its band."]}, "run_times": {"this_property": ["r²SCAN DFPT Γ-point phonons, permittivity and Born charges with their ground state (10 atoms, 120 k-points, further k-points of its own for the field's response): 76 s on 16 vCPUs (Intel Xeon).", "r²SCAN single point with band energies, 8 runs (10 atoms, 64 k-points): from 11 s (bands at 1 k-point) to 31 s (bands at 105 k-points) on 4 vCPUs (Intel Xeon), summing to 2.5 min.", "Together these used 30 vCPU-minutes."]}}